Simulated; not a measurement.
{"formula": "MgGa4Al4", "space_group": "I4/mmm", "property": "relaxed structure and formation energy", "method": {"name": "r²SCAN", "program": "dft", "known_error": "On alloys and other crystals with few anions or none in our tests, it missed measured formation enthalpies by 0.05 eV per atom and volumes by 1.5% on average. Its competing phases and elements may have used any of our builds. Put on one zero, their energies agreed within 0.13 meV per atom in nine of ten, but about one magnetic run in fifty ended in another state."}, "notes": ["The hull is built from a list of measured and predicted phases of these elements, in the same method. Most of those were relaxed by a learned potential and then loosely by DFT, which in a few left the potential's cell as it was.", "The states at the Fermi level are averaged over about 0.1 eV.", "The formation energy is relative to hcp Mg, α-Ga and fcc Al.", "Our list of phases has no other structure of this formula, so none was compared."], "values": {"formation_energy_eV_per_atom": 0.062, "energy_above_hull_meV_per_atom": 116, "cohesive_energy_eV_per_atom": 2.99, "band_gap_eV": 0.0, "states_at_fermi_level_per_eV_per_atom": 0.36, "unenhanced_sommerfeld_coefficient_mJ_per_K2_per_mol_of_atoms": 0.85, "density_g_per_cm3": 4.45, "volume_Å3_per_atom": 17.05, "magnetic_order": "none", "dimensions_of_bonding": 3, "is_polar": false, "nearest_neighbours_Å": {"Ga–Al": 2.79, "Mg–Ga": 2.8}, "neighbours": {"Mg": "4 Ga at 2.80 Å and 8 Al at 2.95 Å [cuboctahedron]", "Ga": "6 Al (2 at 2.79 and 4 at 2.92 Å), 1 Mg at 2.80 Å and 5 Ga (1 at 2.85 and 4 at 2.95 Å) [cuboctahedron]", "Al": "6 Ga (2 at 2.79 and 4 at 2.92 Å), 4 Al (2 at 2.86 and 2 at 2.89 Å) and 2 Mg at 2.95 Å [cuboctahedron]"}, "lowest_mixture_of_other_formulas": [{"formula": "Al", "share_of_atoms": 0.444}, {"formula": "Mg2Ga5", "space_group": "I4/mmm", "share_of_atoms": 0.389, "formation_energy_eV_per_atom": -0.137, "structure_is_from": "the Materials Project"}, {"formula": "Ga", "share_of_atoms": 0.167}], "energy_above_that_mixture_meV_per_atom": 116}, "structure": {"cell": {"a": 8.445, "c": 4.303}, "sites": [["Mg", "2a", 0, 0, 0], ["Ga", "8i", 0.3313, 0, 0], ["Al", "8h", 0.3306, 0.3306, 0]], "relaxed_in": "r²SCAN", "before_relaxation": {"source": "a calculated one from the Alexandria database", "space_group": "I4/mmm", "cell": {"a": 8.478, "c": 4.472}, "sites": [["Mg", "2a", 0, 0, 0], ["Ga", "8i", 0.3331, 0, 0], ["Al", "8h", 0.3309, 0.3309, 0]]}}, "notes_on_the_results": {"notes": ["DFT reaches this structure both by itself and after a learned potential has taken the relaxation's first steps. No distortion of lower symmetry was looked for, except any that an order of spins or orbitals brings, so the crystal may be unstable against one.", "No moments survive from a start with parallel spins."]}, "run_times": {"relaxation_and_ground_state": ["The learned potential PET-MAD, first guess at the structure, which DFT may not use (9 atoms): 12 s on 4 vCPUs (AMD EPYC).", "r²SCAN single point, 5 runs (9 atoms): from 7 s (256 k-points, light settings) to 20 s (256 k-points, spin-polarised, light settings) on 4 vCPUs (Intel Xeon), summing to 59 s.", "r²SCAN relaxation, 3 runs (9 atoms): from 9 s to 13 s (both of those: 320 k-points, 9 steps) on 16 vCPUs (Intel Xeon), summing to 32 s.", "r²SCAN relaxation (9 atoms, 96 k-points, 5 steps): 8 s on 4 vCPUs (Intel Xeon).", "r²SCAN single point with band energies (9 atoms, 320 k-points, bands at 134 k-points): 6 s on 16 vCPUs (Intel Xeon).", "Together these used 15 vCPU-minutes."]}}